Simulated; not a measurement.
{"formula": "SrSO4", "space_group": "P6_422", "property": "refractive index and optical absorption", "method": {"name": "r²SCAN by independent particles, moved to HSE06's gap, without excitons, local fields, phonons or spin–orbit coupling", "program": "dft", "known_error": "In our tests on 54 crystals with direct gaps over 1.2 eV, it missed the refractive index measured below the gap by 3% on average, while Abbe numbers were about a quarter too high, and absorption near the edge was often only half the measured."}, "notes": ["The onsets share the error of HSE06's gap. In our tests on 19 crystals other than halides to which it gave over 6 eV, HSE06 missed the measured gap, mostly an edge of absorption, by 0.65 eV on average, and was usually too narrow.", "The remaining notes are on the crystal's structure and ground state.", "The gap in r²SCAN is typically 20 to 30% too narrow, by our tests."], "values": {"refractive_index_at_long_wavelengths": 1.53, "electronic_permittivity": 2.33, "refractive_index_at_589_nm": 1.54, "refractive_index_at_589_nm_by_polarisation": {"across c": 1.52, "along c": 1.56}, "birefringence_at_long_wavelengths": 0.032, "birefringence_at_589_nm": 0.033, "abbe_number": 80, "onset_of_direct_absorption_at_1_per_μm_eV": 8.42, "onset_above_band_gap_eV": 1.13, "onset_of_direct_absorption_at_10_per_μm_eV": 9.21, "direct_absorption_at_589_nm_per_μm": 0, "efficiency_of_an_ideal_solar_cell_0.5_μm_thick_by_direct_absorption_percent": 0.0}, "measured": ["Measured on SrSO4 (celestine, Pnma): refractive index 1.622.", "Measured on SrSO4 (celestite, Pnma): refractive index 1.62 (at 589 nm, birefringent).", "Measured on SrSO4 (celestine): refractive index 1.624 (at 589 nm, orthorhombic).", "Measured on SrSO4 (phase not stated): refractive index 1.622 (orthorhombic).", "Measured on SrSO4 (orthorhombic): refractive index 1.622 (single value listed).", "Measured on SrSO4 (celestite, Pnma): size of the birefringence 0.009 (single crystal, at 589 nm).", "Measured on SrSO4 (celestine, Pnma): size of the birefringence 0.009 (at 589 nm, gamma minus alpha)."], "structure": {"cell": {"a": 7.32, "c": 6.513}, "sites": [["Sr", "3c", 0.5, 0, 0], ["S", "3d", 0.5, 0, 0.5], ["O", "12k", 0.1317, 0.4503, 0.6977]], "relaxed_in": "r²SCAN", "starting_structure": "a guess, made by putting other elements into another crystal's structure, and relaxing or resizing it with learned potentials"}, "ground_state": {"method": "r²SCAN", "program": "dft", "energy_above_hull_meV_per_atom": 21, "magnetic_order": "none"}, "notes_on_the_results": {"notes": ["Every transition is moved up by 1.00 eV, which makes the least direct gap 7.29 eV, as in HSE06. That is also its band gap.", "The transition across r²SCAN's least direct gap, at Γ, is weak: its Kane energy 2|p|²/m is 0.01 eV, as a mean over polarisations (0.00 across c and 0.04 along c). The first transition at that point whose mean Kane energy is 1 eV or more lies 1.75 eV higher.", "Direct absorption that is under 1 per μm, but can still matter in a thick piece, begins at the least direct gap of 7.29 eV.", "The polarisations' onsets lie close together: their spread, from where one reaches 1 per μm to where all do, is 0.05 eV.", "Up to 14 eV, the mean ε₂, smoothed by 0.1 eV, has peaks of 2.5 at 9.9 eV and 3.5 at 11.5 eV.", "The remaining notes are on the crystal's structure and ground state.", "The crystal lies 21 meV per atom above another structure of this formula, one built by analogy with a form of SrSeO₄, in space group P2_1/c.", "Another structure of this formula, a measured one (COD 9004483) in space group Pnma, lies 19 meV per atom below the crystal."]}, "run_times": {"this_property": ["HSE06 single point with band energies (18 atoms, 3×3×3 k-mesh, bands at 4 k-points): 21 s on 16 vCPUs (AMD EPYC).", "r²SCAN single point with independent-particle optics (18 atoms, 80 k-points, 141 bands, k·p interpolation between the k-points): 47 s on 4 vCPUs (AMD EPYC).", "r²SCAN single point with independent-particle optics (18 atoms, 80 k-points, 1 k-point for the optics, 56 empty bands): 20 s on 4 vCPUs (AMD EPYC).", "Together these used 10 vCPU-minutes."]}}